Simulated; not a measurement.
{"formula": "Cs2RbPuCl6", "space_group": "P2_1/c", "property": "band gap", "method": {"name": "HSE06, without phonons or spin–orbit coupling", "program": "dft", "known_error": "We have no test on such magnets, and in our tests on four magnetic dioxides of actinides HSE06 missed the measured gap by 0.3 eV on average."}, "notes": ["The least direct gap is taken within one spin.", "Spin–orbit coupling, which is left out, splits a partly filled f shell, and may change this gap markedly.", "Coordinates of k are in the reciprocal axes of the conventional cell.", "The remaining notes are on the crystal's structure and ground state.", "A partly filled 5f shell has several states in r²SCAN, and a calculation can end in one that is up to 0.1 eV per atom above the lowest, with another gap and another ranking of the magnetic orders.", "r²SCAN puts the filled 5f levels of plutonium too high and the empty ones too low, so the real gap may be much wider than r²SCAN's, as it was by 1.5 to 2 eV in our tests of three dioxides.", "r²SCAN+rVV10 can choose the wrong magnetic order, or give one to a crystal that really has none."], "caution": "The crystal's structure or ground state is in some doubt; see the notes after the results.", "structure": {"cell": {"a": 7.632, "b": 8.347, "c": 13.798, "beta": 124.23}, "sites": [["Cs", "4e", 0.2787, 0.0723, 0.7515], ["Rb", "2a", 0, 0, 0], ["Pu", "2d", 0.5, 0, 0.5], ["Cl", "4e", 0.1818, 0.0264, 0.268], ["Cl", "4e", 0.2464, 0.6721, 0.0409], ["Cl", "4e", 0.38, 0.2206, 0.0476]], "relaxed_in": "r²SCAN+rVV10", "starting_structure": "a calculated one from the Alexandria database"}, "values": {"band_gap_eV": 3.75, "gap_type": "indirect, but nearly direct", "valence_top_at": "Γ", "conduction_bottom_at": "zone-boundary point k = (0, 0.5, 0.5)", "least_direct_gap_eV": 3.77, "least_direct_gap_at": "zone-boundary point k = (0, 0.5, 0.5)", "band_gap_with_spin_orbit_eV": null}, "ground_state": {"method": "r²SCAN+rVV10", "program": "dft", "energy_above_hull_meV_per_atom": 23, "band_gap_eV": 1.15, "band_gap_with_spin_orbit_eV": 0.99, "magnetic_order": "ferromagnetic", "kind_of_order_is_decided_in_this_method": false}, "notes_on_the_results": {"notes": ["Both edges belong to the majority spin.", "HSE06 with spin–orbit coupling isn't set up here for magnets. The change that the coupling makes in r²SCAN+rVV10 would leave a gap of 3.59 eV, but what it does to this partly filled shell there needn't hold in HSE06.", "The remaining notes are on the crystal's structure and ground state.", "The ground state's moments on plutonium are the spins alone, without the orbital moments that spin–orbit coupling brings. The real moments on plutonium, and their order, may be quite different, or they may vanish.", "The magnetic order is undecided, since the lowest states are too close to rank with confidence."]}, "run_times": {"this_property": ["HSE06 single point with band energies, 2 runs (20 atoms, 12 k-points, bands at 6 k-points, spin-polarised): 5.3 to 11 min each on 32 vCPUs.", "PBEsol+U single point, 2 runs (20 atoms, 4 k-points, spin-polarised): 29 s to 3.0 min each on 4 vCPUs (Intel Xeon).", "PBEsol+U search for the lowest filling of the orbitals (20 atoms, 4 k-points, spin-polarised, light settings): 3.6 min on 4 vCPUs (Intel Xeon).", "Together these used 8.9 vCPU-hours."]}}